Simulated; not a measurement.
{"formula": "In3GaO6", "space_group": "Ia-3", "property": "point defect", "of": {"defect": "interstitial O"}, "method": {"name": "r²SCAN supercell at one k-point, searched from several starting structures in PBEsol, corrected for its size, and set against HSE06's band edges", "program": "VASP 6.6.1, with our DFT code for the band edges and the permittivity, and pydefect 0.10.1 for the correction", "known_error": "This sort of defect wasn't checked systematically, but donors' levels deeper than 0.1 eV were 0.4 eV from measured ones on average, and anion vacancies' 0.6 eV; formation energies were 0.5 eV off for Schottky and Frenkel pairs, nearly all in halides, and a like calculation of neutral oxygen vacancies was 0.8 eV off."}, "notes": ["O₂ is taken as no richer than at 1000 K and 1 bar, and all else is at 0 K.", "Each charge's spin was chosen in PBEsol, at a k-point that splits degenerate levels, so a higher one may be the true one. Only its likeliest places were calculated, so a lower one may have been missed. Only the nearest neighbours are listed, so longer bonds may be left out. HSE06 often makes so wide a gap too narrow, by a few tenths of an eV or, in the widest, by over 2 eV, so levels may lie further from one edge or both than is given, and one just inside the true gap may be missed. The edges' error also passes into the formation energies of charged states, and of those with a shallow or localised carrier.", "The remaining notes are on the crystal's structure and ground state.", "The gap of an oxide of Zn, Cd, In or tetravalent Sn in r²SCAN is often half the real one."], "caution": "Some of these results are doubtful; see the notes after them.", "structure": {"cell": {"a": 9.935}, "sites": [["In", "24d", 0.2864, 0, 0.25], ["Ga", "8a", 0, 0, 0], ["O", "48e", 0.0868, 0.1331, 0.6291]], "relaxed_in": "r²SCAN", "starting_structure": "an ordered model of a disordered alloy, made by putting other elements into a structure from the Materials Project or the Crystallography Open Database and relaxing it with the learned potential PET-OMat"}, "values": {"host_band_gap_eV": 2.75, "stable_charges": [1, 0, -2], "transition_levels": [{"charges": "+1/0", "above_valence_band_eV": 0.92, "below_conduction_band_eV": 1.82}, {"charges": "0/-2", "above_valence_band_eV": 1.99, "below_conduction_band_eV": 0.76}], "formation_energy_with_fermi_level_at_valence_band_top_eV": {"+1": 1.88, "0": 2.8, "-1": 4.94, "-2": 6.78}, "formation_energy_with_fermi_level_in_mid_gap_eV": 2.8, "growth_for_these_energies": {"favours_the_defect": "most", "chemical_potentials_from_elements_at_0_K_eV": {"O": -1.1}, "in_equilibrium_with": ["the phases into which the crystal would decompose, in its place", "O₂ gas at 1000 K and 1 bar"]}, "opposite_growth": {"chemical_potentials_from_elements_at_0_K_eV": {"O": -3.07}, "in_equilibrium_with": ["the phases into which the crystal would decompose, in its place", "solid InGaO₃ from the Materials Project", "solid InO from Alexandria"], "adds_to_formation_energy_eV": 1.97}, "unpaired_electrons": {"+1": 1, "0": 0, "-2": 0}, "capture_of_a_carrier": {"charge_before": 1, "captures": "electron", "zero_phonon_line_eV": 1.82, "relaxation_energy_eV": 0.84, "mean_phonon_energy_meV": 59, "huang_rhys_factor": 14.2, "classical_barrier_to_nonradiative_capture_eV": 0.29, "emission_peak_if_radiative_eV": 0.98, "emission_width_at_300_K_eV": 0.58}}, "ground_state": {"method": "r²SCAN", "program": "our DFT code", "energy_above_hull_meV_per_atom": 39, "magnetic_order": "none"}, "notes_on_the_results": {"notes": ["Charges from +2 to −2 were calculated, in a supercell of 80 atoms whose images lie 9.9 Å apart. There, at one mean-value k-point, away from Γ, VASP relaxed 19 defect structures with PBEsol, and then, with r²SCAN, the best at each charge that the defect held. A relaxation stops, often at its first step in the second functional, once it is predicted to gain under 4 meV more in the first or 8 meV in the second, and that gain is counted. One that runs out of steps may have up to 50 meV left. The size correction (after Kumagai and Oba) uses a static permittivity of 11.2.", "Aligned by the mean electrostatic potential, HSE06's valence-band top lies 0.74 eV below r²SCAN's, and its conduction-band bottom 0.23 eV above r²SCAN's, whose gap is 1.78 eV with the supercell's settings. Unless it is said below, a deep level stays put while those edges move, so its depth changes by that edge's shift.", "The level (0/−2) takes more than one electron at once (negative U), and there the charge −1 lies 0.15 eV higher.", "At a charge of −2, it has 6 In at 2.37 Å and 6 O at 2.55 Å. At a charge of 0, it has 1 O at 1.53 Å. At a charge of +1, with one unpaired electron and 60% of the atoms' spin on two O, it has 1 O at 1.42 Å.", "These energies put the crystal 39 meV per atom above its competing phases of other formulas, so it is taken as level with them, which narrows the chemical potentials' range or fixes them. From its element at 0 K, whatever else that would form, it costs 1.10 eV less.", "At a charge of +1 the defect can capture an electron from the conduction-band bottom, which frees 1.82 eV. The atoms then move, by 3.6 amu^½ Å in mass-weighted distance, and give 0.84 eV to phonons, so the emission peaks at 0.98 eV. Of that relaxation, 0.28 eV is the correction for the cell's size, mostly for the ions' polarisation beyond it. The motion and its forces are only those within the cell. By the forces that set off that motion, the phonons' mean energy is 59 meV, and so the Huang–Rhys factor is 14. That makes the band 0.53 eV wide at half its height in the cold, and 0.58 eV at 300 K. The two states' parabolas cross 0.29 eV up, which is the classical barrier to capture without light. Any error in HSE06's gap passes into these energies. Stiff modes rule the phonons' mean energy, so the Huang–Rhys factor is a lower bound. In our tests in GaN, this method's emission peaks were 0.15 to 0.9 eV too low.", "With the Fermi level at the valence-band top, the formation energy is 2.89 eV at a charge of +2. By these runs that charge is never stable, and in a larger cell the defect may not keep it.", "The remaining notes are on the crystal's structure and ground state.", "Another structure of this formula, one from Alexandria in space group R-3, lies 19 meV per atom below the crystal."]}, "run_times": {"this_property": ["Our DFT code, r²SCAN single point (40 atoms, 3×3×3 k-mesh): 15 s on 4 vCPUs (Intel Xeon Platinum 8259CL).", "Our DFT code, HSE06 single point with band energies (40 atoms, 3×3×3 k-mesh, bands at 2 k-points): 2.5 min on 16 vCPUs (AMD EPYC).", "Our DFT code, r²SCAN single point with band energies (40 atoms, 32 k-points, bands at 4 k-points): 28 s on 4 vCPUs (AMD EPYC).", "Our DFT code, r²SCAN DFPT Γ-point phonons, permittivity and Born charges with their ground state (40 atoms, 32 k-points, 32-point k-mesh for the density and further k-points of its own for the field's response): 2.5 min on 16 vCPUs (AMD EPYC).", "pydefect, finite-size charge corrections, 18 runs: 1 to 3 s each on 4 vCPUs (AMD EPYC), summing to 44 s.", "Its runs, timed or not, include those on the perfect crystal, and any on an element, but not those behind its hull of competing phases."]}}